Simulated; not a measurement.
{"formula": "ScTaS4", "space_group": "P2/m", "property": "band gap under pressure", "method": {"name": "r²SCAN+rVV10, from cells of slightly less and more volume with the shape and atoms relaxed, at 0 K", "program": "dft", "known_error": "In our tests of r²SCAN on nine mostly stiff crystals without moments, the gap's dE/d ln V was on average 1.0 eV from the measured one and its dE/dP 7 meV per GPa, though a soft crystal's error per GPa can be many times that."}, "notes": ["Its molecules, chains or layers are only weakly bound to one another, so the modulus, and any slope per GPa, is rough.", "The slopes leave out spin–orbit coupling, which can change them."], "caution": "Some of these results are doubtful; see the notes after them.", "values": {"gap_slope_with_pressure_meV_per_GPa": null, "gap_slope_with_log_volume_eV": null, "least_direct_gap_slope_with_log_volume_eV": null, "hydrostatic_bulk_modulus_GPa": 30.8}, "structure": {"cell": {"a": 6.214, "b": 3.538, "c": 5.781, "beta": 90.02}, "sites": [["Sc", "1a", 0, 0, 0], ["Ta", "1e", 0.5, 0.5, 0], ["S", "2m", 0.3451, 0, 0.2476], ["S", "2n", 0.1837, 0.5, 0.755]], "relaxed_in": "r²SCAN+rVV10", "starting_structure": "a calculated one from the Alexandria database"}, "ground_state": {"method": "r²SCAN+rVV10", "program": "dft", "energy_above_hull_meV_per_atom": 18, "band_gap_eV": 0.31, "band_gap_with_spin_orbit_eV": 0.28, "magnetic_order": "none"}, "notes_on_the_results": {"notes": ["With 1% less and more volume (steps of 0.01 in ln V), and the shape and atoms relaxed, the pressure changes by +0.32 and −0.29 GPa, which is a bulk modulus of 30.8 GPa. Each 1% of volume changes a by 0.14%, b by 0.14% and c by 0.72%, and the angles too.", "The r²SCAN+rVV10 gap changes by −42 meV when squeezed and by +25 meV when stretched. Those make no single slope. The squeezed side alone gives a dE/d ln V of 4.20 eV and the stretched side 2.50, and neither counts as a result.", "The least direct gap changes by −45 meV when squeezed and by +12 meV when stretched. Those make no single slope. The squeezed side alone gives a dE/d ln V of 4.50 eV and the stretched side 1.24, and neither counts as a result.", "The remaining notes are on the crystal's structure and ground state.", "In r²SCAN+rVV10, a gap as narrow as this crystal's is often half the real one, or less."]}, "run_times": {"this_property": ["r²SCAN+rVV10 relaxation in a fixed cell, 7 runs (6 atoms, 288 k-points): from 6 s (1 step) to 15 s (4 steps) on 16 vCPUs (AMD EPYC), summing to 78 s.", "r²SCAN+rVV10 single point with band energies, 3 runs (6 atoms, 168 k-points, bands at 69 k-points): 11 s each on 4 vCPUs (AMD EPYC), summing to 33 s.", "Together these used 23 vCPU-minutes."]}}